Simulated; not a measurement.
{"material": "amorphous Zr₅₇Hf₄₃ oxide", "family": "amorphous high-κ oxides", "design": {"base": "Zr", "second": "Hf", "second_percent": 43, "third": null, "third_percent": 0, "fourth": null, "fourth_percent": 0, "nitrogen": 0}, "nominal_atomic_percent": {"Hf": 14.33, "O": 66.67, "Zr": 19.0}, "method": "One cell of this glass, which learned potentials quenched from the melt and DFT then relaxed. One cell's values scatter about the glass's. Springs kept the hot anions from pairing. So fast a quench leaves more disorder than a real glass has, and the composition may really crystallise or unmix. VASP then calculated the cells in r²SCAN+rVV10 at one k-point, without spin. A cell counts as relaxed if no force is over 0.15 eV/Å. A learned potential proposes how the ions follow a strain or a field, and directions in which it slides are pinned. That can leave one cell's modulus a fifth too high. The moduli are Voigt's averages, an upper bound. Neighbours are counted within 1.32 times the cation's usual distance to its three nearest anions, and their means are over the cations. The mean bond length averages each kind of bond's median. The formation energy is from the elements' crystals and molecules, whose runs had their own cutoff and k-meshes, with no correction. The electrons' responses are plain r²SCAN's. The spectrum is of independent electrons on a finer mesh, with the empty bands raised by HSE06's shift. Tauc's line is fitted where α is 30,000 to 200,000 per cm, and no gap is given where it ends well below the cells' lowest transitions. The index is at 633 nm, from ε∞ in a finite field, with that spectrum's dispersion.", "check_against_measurements": {"summary": "Against measurements on dense films and bulk glasses of oxides and oxynitrides, this method's mean error, and its root-mean-square error in a change, were: density 1% low and 5% (45 cases); Young's modulus 18% low and 21% (29 cases); index 1% high and 3% (34 cases); dielectric constant κ 3% low and 37% (76 cases); Tauc gap 13% low and 23% (31 cases, and 1 with no value). Over amorphous materials of all sorts, they were 1% high and 2% for 50 bond lengths, and 1% high and 13% for 53 coordination numbers. No formation energy or thermal conductivity was compared.", "properties": {"density": {"bar": "met", "least_change_taken_as_resolved": "12%"}, "Young's modulus": {"bar": "missed, with an error in a change of 21% (23% among films), against a bar of 11% and 64% for predicting no change", "least_change_taken_as_resolved": "26%"}, "refractive index": {"bar": "missed, with an error in a change of 4.1% among films, against a bar of 3.5% and 19% for predicting no change", "least_change_taken_as_resolved": "7%"}, "dielectric constant κ": {"bar": "missed, with an error in a change of 37% (45% among films), against a bar of 15% and 90% for predicting no change", "least_change_taken_as_resolved": "57%"}, "Tauc gap": {"bar": "missed, with an error in a change of 23%, against a bar of 9% and 39% for predicting no change", "least_change_taken_as_resolved": "26%"}, "mean bond length": {"bar": "missed, with an error in a change of 2.7% among films, against a bar of 2% and 22% for predicting no change", "least_change_taken_as_resolved": "4%"}, "mean coordination number": {"bar": "missed, with an error in a change of 13% (15% among films), against a bar of 10% and 69% for predicting no change", "least_change_taken_as_resolved": "17%"}}}, "known_limit": "In the comparison with measurements, five of nine films with much La or Zr had a calculated κ of 1.6 to 1.8 times the measured one, though two of LaLuO₃ had a third too little. So a rise in κ that comes from adding either may not be real.", "atoms_in_the_cell": {"Hf": 14, "O": 66, "Zr": 19}, "density_g_per_cm3": 7.17, "youngs_modulus_gpa": 132.649, "mean_coordination": 6.545, "mean_bond_length_angstrom": 2.124, "formation_energy_ev_per_atom": -3.672, "bulk_modulus_gpa": 117.992, "shear_modulus_gpa": 50.528, "failures": [], "structure_from_the_learned_potential": {"cubic_cell_side_angstrom": 10.719, "positions_angstrom": {"Hf": [[8.896, 6.682, 9.336], [2.85, 3.996, 0.433], [8.915, 4.455, 3.416], [9.187, 10.078, 4.232], [1.388, 9.934, 6.282], [10.46, 1.859, 5.482], [9.436, 5.098, 6.696], [7.958, 1.711, 2.154], [4.507, 4.97, 5.607], [6.398, 1.437, 5.161], [4.507, 0.672, 0.471], [8.763, 8.794, 6.954], [9.203, 7.488, 1.789], [1.973, 9.518, 1.566]], "O": [[2.97, 10.495, 5.064], [1.898, 2.388, 10.414], [6.663, 2.983, 9.253], [7.943, 8.396, 5.121], [8.291, 6.754, 7.275], [7.421, 0.299, 3.604], [9.878, 2.671, 10.083], [9.777, 8.596, 8.718], [7.953, 6.006, 2.505], [10.312, 3.845, 4.755], [8.124, 0.415, 9.201], [4.961, 8.062, 3.547], [10.616, 6.003, 8.283], [5.241, 3.071, 5.754], [10.093, 8.457, 3.344], [9.395, 3.163, 1.923], [4.343, 3.914, 9.703], [2.922, 4.915, 6.709], [1.992, 5.202, 9.701], [2.532, 10.07, 7.988], [9.234, 2.945, 6.805], [2.664, 5.985, 4.18], [8.135, 5.468, 5.061], [3.47, 3.586, 3.79], [8.418, 8.254, 0.143], [2.178, 8.215, 3.137], [5.594, 4.936, 7.392], [5.388, 6.982, 5.83], [9.972, 6.18, 0.328], [7.394, 8.483, 2.633], [2.373, 8.003, 6.121], [1.697, 7.8, 9.125], [8.622, 4.654, 8.611], [6.825, 6.24, 9.718], [9.3, 0.465, 1.295], [7.144, 8.706, 8.185], [0.367, 0.332, 10.119], [5.257, 9.552, 10.167], [3.018, 2.321, 7.7], [3.924, 10.313, 2.229], [4.842, 9.108, 7.495], [5.386, 5.437, 3.716], [6.731, 3.307, 1.276], [5.635, 10.198, 5.005], [9.379, 1.463, 3.856], [1.412, 3.268, 2.034], [10.615, 5.848, 3.223], [2.114, 5.608, 1.608], [0.582, 0.895, 7.216], [7.218, 3.02, 3.778], [4.635, 5.053, 1.301], [2.795, 10.398, 10.562], [0.358, 10.708, 4.73], [0.297, 8.566, 0.868], [4.065, 6.907, 8.613], [4.727, 1.159, 9.269], [6.229, 1.242, 7.168], [0.525, 5.899, 5.93], [8.681, 10.706, 6.112], [10.577, 8.565, 5.96], [3.087, 7.848, 0.714], [5.035, 1.52, 3.647], [1.488, 0.63, 2.243], [6.364, 0.516, 1.31], [1.574, 2.37, 4.754], [3.998, 2.403, 1.448]], "Zr": [[1.936, 1.097, 8.816], [8.566, 2.619, 8.712], [2.909, 1.368, 3.581], [5.307, 3.524, 2.802], [3.648, 6.687, 2.512], [1.241, 6.727, 0.065], [1.461, 4.283, 3.753], [4.264, 8.841, 5.566], [4.892, 2.846, 7.919], [5.906, 6.923, 7.897], [0.802, 7.322, 4.472], [6.236, 10.47, 8.613], [6.079, 4.496, 10.461], [6.915, 6.985, 4.103], [5.881, 9.884, 2.885], [1.829, 6.24, 7.704], [9.458, 9.955, 10.247], [3.518, 8.78, 9.275], [0.202, 1.934, 0.918]]}}, "structure_relaxed_by_dft": {"cubic_cell_side_angstrom": 10.699, "positions_angstrom": {"Hf": [[8.882, 6.657, 9.316], [2.837, 3.988, 0.447], [8.914, 4.46, 3.401], [9.154, 10.042, 4.205], [1.386, 9.929, 6.26], [10.415, 1.844, 5.463], [9.415, 5.078, 6.675], [7.947, 1.707, 2.148], [4.484, 4.971, 5.575], [6.415, 1.451, 5.166], [4.5, 0.678, 0.465], [8.753, 8.79, 6.946], [9.192, 7.475, 1.79], [1.973, 9.502, 1.552]], "O": [[2.961, 10.479, 5.037], [1.885, 2.389, 10.405], [6.645, 3.0, 9.243], [7.939, 8.384, 5.117], [8.287, 6.744, 7.258], [7.402, 0.317, 3.61], [9.847, 2.627, 10.053], [9.756, 8.57, 8.707], [7.932, 6.002, 2.491], [10.282, 3.834, 4.76], [8.1, 0.398, 9.181], [4.967, 8.059, 3.525], [10.603, 5.986, 8.256], [5.247, 3.079, 5.721], [10.095, 8.434, 3.342], [9.382, 3.161, 1.913], [4.322, 3.89, 9.7], [2.917, 4.875, 6.701], [1.989, 5.187, 9.686], [2.507, 10.047, 7.976], [9.179, 2.93, 6.769], [2.693, 5.983, 4.187], [8.111, 5.46, 5.046], [3.475, 3.593, 3.812], [8.392, 8.216, 0.14], [2.189, 8.2, 3.123], [5.578, 4.923, 7.37], [5.378, 6.972, 5.809], [9.952, 6.153, 0.327], [7.425, 8.507, 2.644], [2.365, 7.996, 6.108], [1.684, 7.784, 9.107], [8.624, 4.633, 8.575], [6.822, 6.219, 9.681], [9.275, 0.436, 1.311], [7.125, 8.682, 8.158], [0.372, 0.313, 10.121], [5.242, 9.538, 10.162], [3.009, 2.289, 7.676], [3.904, 10.303, 2.216], [4.813, 9.116, 7.483], [5.39, 5.431, 3.698], [6.709, 3.291, 1.282], [5.632, 10.186, 5.017], [9.369, 1.459, 3.817], [1.423, 3.252, 2.069], [10.594, 5.832, 3.214], [2.1, 5.604, 1.617], [0.56, 0.896, 7.198], [7.224, 3.018, 3.772], [4.615, 5.041, 1.305], [2.79, 10.391, 10.534], [0.338, 10.678, 4.715], [0.284, 8.545, 0.869], [4.055, 6.888, 8.581], [4.738, 1.168, 9.255], [6.252, 1.274, 7.168], [0.538, 5.873, 5.896], [8.665, 0.007, 6.09], [10.554, 8.552, 5.951], [3.084, 7.84, 0.7], [5.037, 1.504, 3.647], [1.466, 0.621, 2.231], [6.347, 0.52, 1.316], [1.57, 2.359, 4.748], [3.971, 2.393, 1.479]], "Zr": [[1.899, 1.092, 8.805], [8.529, 2.589, 8.678], [2.906, 1.393, 3.54], [5.31, 3.51, 2.822], [3.654, 6.675, 2.493], [1.233, 6.706, 0.066], [1.468, 4.282, 3.795], [4.256, 8.834, 5.545], [4.87, 2.855, 7.896], [5.909, 6.893, 7.874], [0.818, 7.321, 4.466], [6.206, 10.445, 8.584], [6.058, 4.492, 10.456], [6.912, 6.978, 4.095], [5.866, 9.891, 2.889], [1.834, 6.226, 7.684], [9.436, 9.922, 10.242], [3.503, 8.758, 9.258], [0.197, 1.932, 0.935]]}}, "run_times": ["melt and quench on the learned potential PET-MAD-S 1.6 (with VASP's single points, to correct its pressure), 4 runs (99 atoms): 5,641 to 10,044 s each on 4 vCPUs (AMD EPYC, Intel Xeon).", "r²SCAN+rVV10 relaxation in VASP, 6 runs (99 to 102 atoms): 300 to 1,304 s each on 16 vCPUs (AMD EPYC, Intel Xeon).", "r²SCAN response to a field in VASP, 4 runs (99 to 102 atoms): 1,273 to 2,703 s each on 16 vCPUs (AMD EPYC).", "r²SCAN+rVV10 force constants in VASP, 4 runs (99 to 102 atoms): 419 to 910 s each on 16 vCPUs (AMD EPYC, Intel Xeon).", "r²SCAN+rVV10 elastic constants in VASP, 5 runs (99 to 102 atoms): 791 to 1,302 s each on 16 vCPUs (AMD EPYC).", "HSE06 levels in VASP, 4 runs (99 to 102 atoms): 217 to 298 s each on 16 vCPUs (AMD EPYC).", "r²SCAN optical spectrum in VASP, 4 runs (99 to 102 atoms): 589 to 1,066 s each on 16 vCPUs (AMD EPYC, Intel Xeon).", "melt and quench on the learned potential PET-MAD-S 1.6, 2 runs (102 atoms): 5,128 to 8,525 s each on 4 vCPUs (AMD EPYC, Intel Xeon).", "r²SCAN+rVV10 elastic constants in VASP, with no result: 856 s on 16 vCPUs (AMD EPYC)."]}